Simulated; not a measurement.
{"formula": "Co4AuAl5", "space_group": "P4/mmm", "property": "magnetocrystalline anisotropy and orbital moments", "method": {"name": "r²SCAN with spin–orbit coupling, in the projected form, by second variation, summed by tetrahedra", "program": "dft", "known_error": "On 20 ferromagnetic metals in our tests, given their measured structures and orders, it had the measured easy direction for 16 and the anisotropy constant within a factor of two for 10, but another order can reverse its sign. r²SCAN has no unique form for spins that can tilt. On 60 random magnets with small cells, in the DFT code but with smearing, older PAW data and coarser k-meshes, the spin–orbit part in its multicollinear form, which we trust less, differed from the projected form's by a median of 21%, and had the other sign for 6. In the projected form, second variation came within 10% of self-consistent runs for 56 of the 58 of those that had both."}, "notes": ["In the calculated order, spins are parallel out to 2.83 Å, and opposed in half of the Co1–Co1 pairs at 2.85 Å and in half of the Co2–Co2 pairs at 2.85 Å. An element's sites are numbered as they come in the structure. The real crystal's pattern can be another.", "With so heavy an element, second variation can be a third off a self-consistent result.", "The anisotropy is for 0 K, and includes the dipolar energy. We haven't tested the orbital moments against measurements.", "The remaining notes are on the crystal's structure and ground state.", "r²SCAN puts the magnetic metals Cr, Fe and Co too low in energy beside many of their compounds, so one that has been made can seem unstable, most of all where that element is among its competing phases.", "r²SCAN can give a metal moments that are too large, or that the real one lacks, and can choose the wrong order."], "caution": "The crystal's structure or ground state is in some doubt; see the notes after the results.", "structure": {"cell": {"a": 2.851, "c": 15.186}, "sites": [["Co", "2g", 0, 0, 0.2186], ["Co", "2g", 0, 0, 0.407], ["Au", "1a", 0, 0, 0], ["Al", "1d", 0.5, 0.5, 0.5], ["Al", "2h", 0.5, 0.5, 0.1281], ["Al", "2h", 0.5, 0.5, 0.3142]], "relaxed_in": "r²SCAN", "starting_structure": "a calculated one from the Alexandria database"}, "values": {"anisotropy_constant_MJ_per_m3": 0.023, "anisotropy_energy_meV_per_magnetic_atom": 0.0044, "easy_axis": "b", "hard_axis": "c", "direction_is_clear_of_the_k_point_error": true, "orbital_moments_μB": {"spins along b": {"Co1": 0.031, "Co2": 0.018}, "spins along a": {"Co1": 0.03, "Co2": 0.02}}}, "ground_state": {"method": "r²SCAN", "program": "dft", "energy_above_hull_meV_per_atom": 36, "magnetic_order": "antiferromagnetic"}, "notes_on_the_results": {"notes": ["Spin–orbit coupling is added to the collinear state by second variation. In r²SCAN the spin moments within atomic spheres are Co1 ±0.78, Co2 ±0.60 μB.", "The easiest direction is b. Spins along a cost 0.0044 meV per magnetic atom more, and along c, the hardest, 0.0155. The barrier between the first two is K = 0.0228 MJ/m³, to within about 0.0053 from the k-points and how they are summed. The order has less symmetry than the crystal, and this is for the domain whose spins are reversed by the shortest step along b and kept by that along a.", "In meV per magnetic atom, the energy along a less that along b is made of +0.0077 from spin–orbit coupling in second variation with smearing, +0.0015 from removing the smearing and −0.0048 from the dipolar fields between the atoms (without a sample's shape). Half the change in each element's spin–orbit energy is Co −0.0094, Au +0.0195, Al +0.0002. That splits what two elements cause together equally between them, and would add up to the first part if second order were exact.", "Orbital moments are means over a site's atoms, projected on orthogonalised (Löwdin) atomic orbitals, in second variation, and positive where parallel to the atom's spin.", "The dipolar part is summed over the spin density of the run without spin–orbit coupling. It leaves out each atom's field on itself, taking an atom to be all the points that lie nearest to it. With touching spheres as the atoms, it would be −0.0043 meV per magnetic atom, in place of −0.0048.", "In its projected form, r²SCAN sees the spin density only along the direction that is being tested, so a tilt of the spins away from that direction has no exchange field.", "The finest k-mesh has 1,440 points. The directions' energies are summed on it by tetrahedra, which have no smearing but converge more slowly with the k-mesh. The density, the spin and orbital moments and the elements' shares have a Gaussian smearing of 0.1 eV. The PAW data and the cutoff, of 561 eV, are the defaults of the DFT code.", "The remaining notes are on the crystal's structure and ground state.", "In its magnetic order, a distortion strains the crystal by up to 1.0%, which is averaged out in the structure that is given."]}, "run_times": {"this_property": ["r²SCAN single point (20 atoms, 180 k-points, spin-polarised): 88 s on 8 vCPUs (Intel Xeon).", "NumPy and SciPy, dipolar sum over the spin density: 20 s on 8 vCPUs (Intel Xeon).", "r²SCAN single point with force-theorem magnetic anisotropy, continued from the converged state, 2 runs (20 atoms, 180 k-points, spin-polarised): 3.9 min and 14 min (1,440-point k-mesh for the non-self-consistent bands) on 8 vCPUs (Intel Xeon).", "Together these used 2.6 vCPU-hours."]}}